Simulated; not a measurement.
{"formula": "Bi4SiSe7", "space_group": "P-3m1", "property": "band gap", "method": {"name": "HSE06, without phonons or spin–orbit coupling, but for the values that name the coupling", "program": "dft", "known_error": "In our tests on 56 compounds of Tl, Pb or Bi, HSE06 without spin–orbit coupling missed the measured gap by 0.5 eV on average, and was usually too wide."}, "notes": ["The change that spin–orbit coupling makes to the gap is from HSE06 made self-consistent with it.", "The gap with the coupling is the one to compare with measurement.", "In our tests on 16 gaps under 4 eV, HSE06 with the coupling was 0.2 eV narrower than measured on average, and it can be 1 eV narrower in an ionic crystal.", "The remaining notes are on the crystal's structure and ground state.", "The ground state's two gaps alone don't show whether spin–orbit coupling has inverted the bands."], "caution": "Some of these results are doubtful; see the notes after them.", "structure": {"cell": {"a": 4.093, "c": 22.798}, "sites": [["Bi", "2d", "1/3", "2/3", 0.152], ["Bi", "2d", "1/3", "2/3", 0.4143], ["Si", "1a", 0, 0, 0], ["Se", "1b", 0, 0, 0.5], ["Se", "2c", 0, 0, 0.2214], ["Se", "2d", "1/3", "2/3", 0.655], ["Se", "2d", "1/3", "2/3", 0.9355]], "relaxed_in": "r²SCAN+rVV10", "starting_structure": "a calculated one from the Alexandria database"}, "values": {"band_gap_eV": 0.8, "gap_type": "direct", "valence_top_at": "A", "conduction_bottom_at": "A", "least_direct_gap_eV": 0.8, "band_gap_with_spin_orbit_eV": 0.22, "least_direct_gap_with_spin_orbit_eV": 0.22}, "ground_state": {"method": "r²SCAN+rVV10", "program": "dft", "energy_above_hull_meV_per_atom": 112, "band_gap_eV": 0.59, "band_gap_with_spin_orbit_eV": 0.1, "magnetic_order": "none"}, "notes_on_the_results": {"notes": ["In so narrow a gap the coupling may have inverted the bands, which this calculation doesn't check."]}, "run_times": {"this_property": ["HSE06 single point with band energies, 3 runs (12 atoms): from 35 s (27 k-points, bands at 8 k-points) to 74 s (98 k-points, bands at 8 k-points) on 16 vCPUs (AMD EPYC), summing to 2.4 min.", "HSE06+SOC single point with band energies, 3 runs (12 atoms, 36 k-points): from 2.5 min to 2.9 min (both of those: bands at 4 k-points) on 32 vCPUs (AMD EPYC), summing to 8.2 min.", "Together these used 5.0 vCPU-hours."]}}